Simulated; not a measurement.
{"formula": "C12H14Cl2N2O8", "space_group": "P-1", "property": "band gap", "method": {"name": "HSE06, without phonons or spin–orbit coupling, but for the values that name the coupling", "program": "dft", "known_error": "In our tests on crystals of molecules or rare-gas atoms, HSE06's gap was 2 to 4.6 eV narrower than our G₀W₀'s and 3.8 narrower than one measured band gap, though 0.3 above one edge of absorption."}, "notes": ["Coordinates of k are in the reciprocal axes of the conventional cell."], "values": {"band_gap_eV": 4.74, "gap_type": "direct", "valence_top_at": "zone-boundary point k = (0, 0.5, 0)", "conduction_bottom_at": "zone-boundary point k = (0, 0.5, 0)", "least_direct_gap_eV": 4.74, "band_gap_with_spin_orbit_eV": 4.73}, "structure": {"cell": {"a": 6.059, "b": 6.519, "c": 9.696, "alpha": 98.15, "beta": 95.5, "gamma": 99.54}, "sites": [["C", "2i", 0.0437, 0.1175, 0.0255], ["C", "2i", 0.0532, 0.7483, 0.55], ["C", "2i", 0.1387, 0.1781, 0.4122], ["C", "2i", 0.1651, 0.1366, 0.2724], ["C", "2i", 0.1773, 0.7573, 0.7929], ["C", "2i", 0.2117, 0.7153, 0.6539], ["H", "2i", 0.0469, 0.7876, 0.0352], ["H", "2i", 0.0788, 0.7173, 0.4406], ["H", "2i", 0.2231, 0.1585, 0.018], ["H", "2i", 0.2673, 0.1525, 0.4901], ["H", "2i", 0.2927, 0.7338, 0.8791], ["H", "2i", 0.3068, 0.0753, 0.2341], ["H", "2i", 0.3608, 0.6543, 0.6284], ["O", "2i", 0.2392, 0.2683, 0.7588], ["O", "2i", 0.4194, 0.4914, 0.1589], ["O", "2i", 0.4268, 0.7768, 0.3412], ["O", "2i", 0.4639, 0.8404, 0.1093], ["N", "2i", 0.0087, 0.1691, 0.1734], ["Cl", "2i", 0.4819, 0.2912, 0.7872]], "relaxed_in": "r²SCAN+rVV10", "starting_structure": "a measured one from the Crystallography Open Database"}, "ground_state": {"method": "r²SCAN+rVV10", "program": "dft", "energy_above_hull_meV_per_atom": 636, "band_gap_eV": 3.6, "magnetic_order": "none"}, "notes_on_the_results": {"notes": ["The conduction bands are as low at the zone-boundary point k = (0.5, −0.5, 0), to within 0.01 eV.", "The gap with spin–orbit coupling is HSE06's, less the 0.01 eV that the coupling takes from the gap in r²SCAN on this structure."]}, "run_times": {"this_property": ["HSE06 single point with band energies (38 atoms, 18 k-points, bands at 9 k-points): 22 s on 16 vCPUs (AMD EPYC).", "r²SCAN single point, 2 runs (38 atoms): 5 s (30 k-points) and 14 s (120 k-points) on 16 vCPUs (AMD EPYC).", "r²SCAN single point with band energies, 2 runs (38 atoms, 30 k-points): 13 s (bands at 67 k-points) and 18 s (bands at 132 k-points) on 16 vCPUs (Intel Xeon).", "r²SCAN+SOC single point with band energies (38 atoms, 30 k-points, with a search for the band edges over many further k-points): 28 s on 16 vCPUs (Intel Xeon).", "Together these used 27 vCPU-minutes.", "Of these, the runs added for a study of the band edges with spin–orbit coupling (methods run: r²SCAN, r²SCAN+SOC) used 21 vCPU-minutes.", "A calculation may also rest on runs that weren't added for it."]}}